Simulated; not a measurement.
{"formula": "Rb2Cu3RhF12", "space_group": "R-3m", "property": "electric field gradients and quadrupole couplings", "method": {"name": "r²SCAN+U (U = 3 eV on Cu)", "program": "dft", "known_error": "In our tests on 74 crystals, none a known magnet or with a U, 83 quadrupole couplings lay typically 10% from the measured ones, but small ones can be far off, and in four salts with nearly degenerate d orbitals Fe's Mössbauer splittings were mostly 1.6 to 3 times too large."}, "notes": ["The gradients are for atoms at rest. Vzz is the tensor's principal value of largest size. A coupling is the size of eQVzz/h, for the isotope's tabulated quadrupole moment Q (Stone, IAEA, INDC(NDS)-0833, 2021). A site's number counts its element's sites in the structure's order.", "The remaining notes are on the crystal's structure and ground state.", "r²SCAN+U can choose the wrong magnetic order, or give one to a crystal that really has none.", "Where Cu is beyond divalent, the gap and the moments can be false: r²SCAN with a U gave both to LaCuO₃, whose films are paramagnetic metals (Wang et al., arXiv:2504.07369, 2025)."], "caution": "The crystal's structure or ground state is in some doubt; see the notes after the results.", "structure": {"cell": {"a": 7.001, "c": 19.797}, "sites": [["Rb", "6c", 0, 0, 0.3935], ["Cu", "9d", 0.5, 0, 0.5], ["Rh", "3a", 0, 0, 0], ["F", "18h", 0.1325, 0.8675, 0.1887], ["F", "18h", 0.1322, 0.8678, 0.9467]], "relaxed_in": "r²SCAN+U (U = 3 eV on Cu)", "starting_structure": "a calculated one from the Alexandria database"}, "values": {"sites": {"Rb": {"Vzz_1e21_V_per_m2": 0.5, "asymmetry": 0.23, "isotope": "87Rb", "quadrupole_coupling_size_MHz": 1.61, "highest_NQR_line_MHz": 0.814}, "Cu": {"Vzz_1e21_V_per_m2": -21.3, "asymmetry": 0.09, "isotope": "63Cu", "quadrupole_coupling_size_MHz": 113, "highest_NQR_line_MHz": 56.7}, "Rh": {"Vzz_1e21_V_per_m2": 22.2, "asymmetry": 0.12}, "F1": {"Vzz_1e21_V_per_m2": 11.3, "asymmetry": 0.53}, "F2": {"Vzz_1e21_V_per_m2": 16.0, "asymmetry": 0.42}}}, "ground_state": {"method": "r²SCAN+U", "program": "dft", "energy_above_hull_meV_per_atom": 21, "magnetic_order": "ferrimagnetic"}, "notes_on_the_results": {"notes": ["Among the atoms of Cu, Vzz lies along 3 different directions.", "By Löwdin's projections, Cu's d orbitals hold 9.14 electrons, and dxy + dx²−y² − (dxz + dyz)/2 − dz² is −0.76, with z along the axis of Vzz. These counts move charge from anions to cations, so they compare only between sites with like neighbours, and to about 0.03 electron. A positive imbalance makes Vzz more positive, but uneven p orbitals, which aren't counted, often outweigh it.", "The gradients are those of the magnetic state, whose order, uneven filling of the orbitals or slight distortion can give a site a gradient or an asymmetry that the structure's symmetry forbids. Where it makes a site's atoms differ, the largest is given. Vzz runs from +10.5 to +11.3 at F1. An NQR line leaves out the hyperfine field of that order, which would split it.", "The remaining notes are on the crystal's structure and ground state.", "In its magnetic order, a distortion strains the crystal by up to 0.3% and shifts atoms by up to 0.04 Å, which is averaged out in the structure that is given.", "The electrons with a U may settle in several states, and this is the lowest that a search found in this cell.", "The crystal has moments on Rh, which has no U, and in our tests on such compounds the gap in r²SCAN+U was typically a third of HSE06's.", "The ground state leaves out spin–orbit coupling, which is strong on Rh, and can change or remove the moments, and with them the order and any gap."]}, "run_times": {"this_property": ["r²SCAN+U single point with electric field gradients (18 atoms, 200 k-points, spin-polarised): 87 s on 16 vCPUs (Intel Xeon).", "r²SCAN+U single point (18 atoms, 200 k-points, spin-polarised): 97 s on 16 vCPUs (Intel Xeon).", "Together these used 49 vCPU-minutes."]}}